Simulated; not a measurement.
{"formula": "Al5O6(BO3)", "space_group": "Cmc2_1", "property": "dielectric response", "method": {"name": "r²SCAN perturbation theory, at 0 K", "program": "dft", "known_error": "In our tests against measurements, in r²SCAN, electronic permittivities of main-group and closed-shell compounds were typically 4% too high (65 crystals), and static ones under 20 were 4% off (85, mostly measured at room temperature)."}, "notes": ["The indices and the reflectance, at normal incidence, hold well below the gap and above the vibrations, and the polarisability is by Clausius and Mossotti's relation. A single permittivity is a mean over directions, and the single index and the reflectance follow from the mean electronic permittivity. The principal indices are listed lowest first, and the birefringence is their spread.", "Tensors have x along a and y in the plane of a and b, and a Born tensor is that of the atom at its site's listed position, with a row for each direction of the field. An element's sites are numbered in the structure's order.", "The listed frequencies are harmonic, at Γ and transverse, with each degenerate set given once. Stability away from Γ wasn't calculated.", "The static permittivity is for a cell that keeps its shape, so it leaves out any part from a piezoelectric strain.", "The remaining notes are on the crystal's structure and ground state.", "The gap in r²SCAN is typically 20 to 30% too narrow, by our tests."], "structure": {"cell": {"a": 5.678, "b": 14.997, "c": 7.698}, "sites": [["Al", "4a", 0, 0.0563, 0.0001], ["Al", "4a", 0, 0.2031, 0.3508], ["Al", "4a", 0, 0.2444, 0], ["Al", "8b", 0.248, 0.116, 0.6844], ["B", "4a", 0, 0.4847, 0.4623], ["O", "4a", 0, 0.0456, 0.6115], ["O", "4a", 0, 0.1478, 0.1473], ["O", "4a", 0, 0.1695, 0.8161], ["O", "4a", 0, 0.3088, 0.2489], ["O", "4a", 0, 0.4536, 0.0911], ["O", "8b", 0.2104, 0.4523, 0.398], ["O", "8b", 0.2428, 0.1903, 0.4843]], "relaxed_in": "r²SCAN", "starting_structure": "a calculated one from the Materials Project"}, "values": {"static_permittivity": 6.48, "electronic_permittivity": 2.58, "ionic_permittivity": 3.9, "refractive_index": 1.61, "principal_refractive_indices": [1.594, 1.606, 1.617], "birefringence": 0.024, "reflectance_below_the_gap": 0.054, "electronic_polarisability_Å3_per_formula_unit": 13.5, "static_permittivity_tensor": [[5.51, 0, 0], [0, 7.11, 0], [0, 0, 6.82]], "electronic_permittivity_tensor": [[2.62, 0, 0], [0, 2.54, 0], [0, 0, 2.58]], "born_charges_e": [{"site": "Al1", "mean": 2.85, "tensor": [[2.86, 0, 0], [0, 3.03, -0.19], [0, -0.27, 2.66]]}, {"site": "Al2", "mean": 2.62, "tensor": [[2.49, 0, 0], [0, 2.42, -0.24], [0, -0.28, 2.95]]}, {"site": "Al3", "mean": 2.64, "tensor": [[2.48, 0, 0], [0, 2.77, 0.44], [0, 0.31, 2.67]]}, {"site": "Al4", "mean": 2.93, "tensor": [[3.1, 0.03, -0.01], [0.05, 2.77, -0.13], [-0.23, -0.04, 2.92]]}, {"site": "B", "mean": 2.18, "tensor": [[2.91, 0, 0], [0, 1.8, 1.22], [0, 1.13, 1.82]]}, {"site": "O1", "mean": -1.85, "tensor": [[-1.91, 0, 0], [0, -2.01, -0.34], [0, -0.42, -1.62]]}, {"site": "O2", "mean": -1.78, "tensor": [[-1.09, 0, 0], [0, -2.07, -0.31], [0, -0.29, -2.17]]}, {"site": "O3", "mean": -1.87, "tensor": [[-1.82, 0, 0], [0, -1.77, -0.31], [0, -0.31, -2.02]]}, {"site": "O4", "mean": -1.85, "tensor": [[-1.78, 0, 0], [0, -2.04, 0.16], [0, 0.14, -1.75]]}, {"site": "O5", "mean": -1.75, "tensor": [[-1.65, 0, 0], [0, -1.85, 0.87], [0, 0.83, -1.74]]}, {"site": "O6", "mean": -1.75, "tensor": [[-2.38, 0.42, 0.16], [0.48, -1.34, -0.47], [0.17, -0.51, -1.54]]}, {"site": "O7", "mean": -1.77, "tensor": [[-1.97, -0.24, -0.34], [-0.23, -1.58, 0.42], [-0.31, 0.32, -1.78]]}], "infrared_active_frequencies_cm-1": [122, 135, 187, 189, 200, 210, 243, 244, 249, 249, 270, 277, 284, 297, 317, 323, 338, 352, 354, 361, 367, 382, 384, 391, 426, 430, 431, 447, 458, 466, 469, 499, 507, 515, 520, 525, 546, 550, 588, 590, 598, 598, 603, 626, 655, 668, 674, 679, 694, 697, 720, 726, 727, 771, 772, 790, 802, 861, 880, 891, 893, 901, 901, 940, 1020, 1021, 1281, 1340, 1410], "permittivity_that_each_adds": [0.0, 0.47, 0.07, 0.0, 0.15, 0.0, 0.01, 0.07, 0.03, 0.0, 0.03, 0.02, 0.04, 0.05, 0.01, 0.0, 0.27, 0.07, 0.0, 0.03, 0.03, 0.01, 0.0, 0.0, 0.05, 0.0, 0.02, 0.02, 0.01, 0.02, 0.05, 0.2, 0.35, 0.29, 0.09, 0.03, 0.11, 0.05, 0.0, 0.14, 0.0, 0.3, 0.1, 0.02, 0.0, 0.03, 0.01, 0.03, 0.01, 0.01, 0.03, 0.03, 0.0, 0.0, 0.06, 0.14, 0.01, 0.0, 0.09, 0.0, 0.0, 0.0, 0.06, 0.0, 0.0, 0.0, 0.08, 0.04, 0.03], "other_optical_frequencies_cm-1": [181, 205, 225, 251, 274, 309, 330, 358, 435, 475, 508, 573, 596, 633, 683, 742, 879, 1279], "highest_polar_longitudinal_frequency_cm-1": 1440}, "ground_state": {"method": "r²SCAN", "program": "dft", "energy_above_hull_meV_per_atom": 0, "magnetic_order": "none"}, "notes_on_the_results": {"notes": ["Of the 3.90 that the ions add to the mean permittivity, 0.47 comes from the vibration at 135 cm⁻¹ (kinetic energy 79% O and 19% Al) and 0.35 from that at 507 cm⁻¹ (57% Al and 41% O). The polar vibrations' mean frequency, weighted by what each adds and taken over inverse squares, is 290 cm⁻¹.", "The lowest optical vibration's kinetic energy is 72% O and 23% Al, and the highest one's 70% B and 29% O."]}, "run_times": {"this_property": ["r²SCAN DFPT Γ-point phonons, permittivity and Born charges with their ground state (30 atoms, 36 k-points, 36-point k-mesh for the density and further k-points of its own for the field's response): 77 s on 16 vCPUs (AMD EPYC)."]}}